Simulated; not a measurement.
{"material": "amorphous SiO₂/largely crystalline HfO₂ with an oxide layer of 75% Y and 25% Nb", "family": "dipole layers between amorphous silica and largely crystalline hafnia", "design": {"dopant": "Nb", "codopant": "Y", "share": 75}, "added_cations_1e14_per_cm2": {"Nb": 1.81, "Y": 5.44}, "method": "Learned potentials made this structure. NEP89 quenched the two films, and PET-MAD relaxed them, and then, with every mass set to 25 u, melted the middle of the stack at 5000 K, held it at 3200 K for 4.5 ps, cooled it to 1400 K in 9 ps and then to 100 K, and relaxed it. r²SCAN at 500 eV (PAW, Γ point, dipole correction) then relaxed it for up to 12 steps, towards 0.12 eV/Å. Atoms tagged 0 stayed where the potentials put them, and those tagged 2 moved as one body. The undoped stacks' and crystalline oxides' values were calculated beforehand in the DFT code, with the same PAW files. A threshold shift is the vacuum step of a blank, which is the same stack with a layer of HfO₂, less this stack's.", "check_against_measurements": "This method missed its check: for six elements, differences between mean shifts were 0.32 V off, where 0.25 was allowed and predicting no change gives 0.44. That supports a large change's direction, and not its size. The other quantities are unchecked. No measured shift was compared for Nb. Measured with Y alone, in other stacks: −0.14 V for 0.1 nm of its oxide, and −0.22 V for 0.7 nm (Zheng et al., IEEE Transactions on Electron Devices, 2022).", "limits": "There is no silicon channel, gate metal or fixed charge, and the layer was put at the interface by hand. The potentials have no explicit long-range electrostatics. PET-MAD's energies favour large dipoles more than r²SCAN's do, so it probably exaggerates differences between layers. The slab's free faces can set its gap. The melt's height is fixed by an assumed volume for each oxide, which the added thickness mostly repeats.", "note": "This is one small glass. Its step scatters from glass to glass by 0.6 to 1.2 V, depending on the layer, so only the mean of many is a prediction. A state's shares are as the DFT code divides it among the atoms, and another division would give other shares.", "zero_of_the_shifts": "The blank only adds HfO₂ to HfO₂, which should shift nothing, yet its vacuum step lies 0.26 ± 0.05 V from that of the stack with no layer, for an unknown cause. So the zero of these shifts is unsure by about that much, and those from the blank were mostly more negative than the measured ones.", "threshold_shift_of_all_cells_V": {"mean": -0.374, "standard_error": 0.071, "cells": 128, "mean_from_the_stack_with_no_layer": -0.109}, "r2SCAN": {"vacuum_step_hafnia_less_silica_eV": -2.203, "slab_gap_eV": 3.099, "highest_filled_state_shares": {"O": 0.95, "Si": 0.03, "Hf": 0.0, "Y": 0.01, "Nb": 0.0}, "lowest_empty_state_shares": {"O": 0.32, "Si": 0.0, "Hf": 0.1, "Y": 0.01, "Nb": 0.57}, "threshold_shift_V": 1.749, "largest_force_left_eV_per_angstrom": 0.839, "dopants": {"Nb": {"effective_coordination_number": 5.04, "oxygen_bond_angstrom": 1.936, "share_of_its_oxygens_on_Si": 0.11, "share_of_its_oxygens_on_Hf": 0.44}, "Y": {"effective_coordination_number": 5.29, "oxygen_bond_angstrom": 2.258, "share_of_its_oxygens_on_Si": 0.42, "share_of_its_oxygens_on_Hf": 0.46}}, "Si_O_Si_bridges": 42, "oxygens_on_one_Si": 12, "O_O_bonds": 0}, "structure_from_the_learned_potentials": {"cell_angstrom": [10.5, 10.5, 30.0], "elements": "O O Si Si Si O O O Si O O Si O O Si O Si O Si Si O O O O O Si O Si O O O O Si O Si Si O O Si O O O O Si O O O O O O Si O O Si O O O O O O Si O Si O Si Si O O O Si Si O O O O O O O Hf O O Hf O Hf O Hf Hf O Hf O Hf Hf O O Hf O O O Hf O O O O O O Hf O O Hf O O Hf O O Hf O Hf O Hf O Hf Hf Hf O Hf O Hf O O O Hf O O O O O O O O O Hf O O Hf Y Y Y O O O O O O O Y O Nb Y Nb O O Y O O O O", "tags": "1110001110011001101110100001111000000010001001111010111100111110101110002211112111212211122112112221222112211121111121111221221112121211221111121111111111111111111111", "positions_angstrom": [[9.208, 10.025, 15.893], [1.415, 0.158, 10.692], [1.01, 6.524, 11.316], [5.177, 0.056, 7.063], [10.236, 8.836, 7.449], [8.065, 0.122, 8.762], [2.715, 3.229, 15.825], [3.082, 9.07, 9.56], [0.409, 0.983, 11.662], [1.141, 4.42, 7.842], [4.697, 5.555, 5.882], [9.6, 2.677, 15.064], [0.764, 2.585, 11.658], [2.021, 5.082, 5.478], [1.091, 3.98, 6.276], [2.406, 7.387, 11.492], [7.985, 0.593, 15.646], [6.965, 6.523, 7.026], [9.043, 10.023, 9.887], [4.849, 4.182, 9.575], [1.061, 6.178, 9.711], [5.476, 10.496, 8.626], [7.646, 6.638, 9.364], [4.266, 1.364, 6.664], [8.49, 2.088, 7.033], [3.159, 6.142, 6.008], [2.283, 10.496, 5.692], [5.309, 1.053, 9.921], [1.024, 5.163, 12.214], [3.752, 0.942, 10.369], [5.71, 5.0, 10.697], [9.384, 10.019, 6.653], [2.674, 8.983, 6.206], [4.204, 9.258, 6.784], [2.622, 1.268, 6.676], [8.585, 3.684, 6.689], [8.774, 4.814, 7.87], [2.877, 6.382, 7.595], [2.589, 0.148, 9.614], [6.706, 0.15, 6.457], [2.934, 7.616, 5.324], [1.292, 8.655, 7.038], [0.22, 3.352, 14.089], [8.154, 0.487, 7.184], [1.854, 2.555, 6.098], [8.275, 8.926, 10.772], [3.256, 4.613, 9.504], [7.583, 1.459, 16.986], [2.759, 3.482, 13.259], [9.471, 7.399, 7.256], [3.605, 3.904, 14.612], [7.084, 4.106, 6.099], [7.351, 6.707, 11.806], [1.204, 3.653, 12.794], [9.507, 0.72, 10.876], [6.277, 0.704, 11.129], [10.009, 3.853, 5.843], [5.543, 4.683, 8.246], [5.089, 7.435, 10.356], [10.112, 7.297, 11.76], [8.544, 7.835, 11.942], [3.728, 5.521, 14.593], [3.712, 8.223, 10.839], [2.164, 1.002, 8.236], [6.432, 6.453, 10.486], [2.068, 5.464, 8.659], [10.397, 1.886, 16.329], [5.314, 2.644, 9.581], [8.481, 1.651, 14.478], [8.352, 6.4, 7.888], [6.032, 5.204, 6.772], [10.206, 9.215, 9.029], [9.402, 3.336, 23.031], [1.896, 10.196, 22.412], [1.727, 1.698, 20.905], [6.802, 6.316, 16.272], [2.073, 7.231, 18.719], [4.121, 8.194, 17.038], [3.338, 8.596, 22.861], [9.864, 8.325, 17.714], [7.872, 6.878, 19.424], [8.481, 8.873, 19.084], [9.98, 8.68, 24.676], [5.975, 3.768, 21.869], [1.926, 1.601, 24.337], [3.107, 1.56, 22.674], [5.116, 1.581, 19.124], [5.082, 5.748, 21.864], [5.748, 7.201, 17.708], [4.156, 3.378, 22.827], [8.713, 1.417, 22.827], [0.449, 0.07, 20.602], [10.368, 8.547, 20.373], [6.837, 4.752, 23.572], [6.009, 10.448, 21.746], [2.223, 3.608, 18.704], [9.793, 7.03, 22.79], [7.239, 7.743, 24.602], [5.964, 6.616, 23.651], [4.976, 3.406, 20.167], [9.907, 10.171, 22.536], [1.531, 3.552, 22.538], [2.007, 8.648, 24.491], [6.744, 1.952, 22.248], [4.152, 0.271, 18.018], [0.653, 6.922, 24.251], [1.75, 6.812, 22.552], [4.392, 0.91, 20.855], [6.139, 7.224, 20.712], [9.586, 0.162, 18.715], [1.919, 5.027, 24.56], [0.542, 10.221, 16.888], [10.094, 3.211, 19.102], [4.905, 3.022, 17.671], [8.49, 1.876, 18.834], [5.141, 8.49, 19.502], [8.746, 5.24, 22.792], [7.776, 4.447, 21.09], [1.157, 3.602, 20.442], [3.299, 8.027, 14.422], [1.241, 7.03, 20.493], [3.05, 5.173, 22.852], [0.538, 3.384, 24.232], [2.58, 5.15, 20.712], [8.409, 8.539, 23.197], [9.922, 1.419, 24.519], [3.251, 8.971, 18.801], [10.348, 5.31, 20.781], [9.376, 1.438, 20.896], [7.406, 10.333, 23.195], [4.024, 4.56, 18.755], [9.943, 5.21, 24.572], [7.431, 9.064, 20.895], [5.423, 8.388, 22.414], [7.485, 6.86, 22.238], [1.558, 10.166, 18.786], [3.968, 6.763, 23.912], [4.334, 0.02, 23.099], [7.606, 3.732, 18.412], [2.846, 8.381, 20.865], [8.787, 5.032, 19.357], [5.502, 5.92, 19.28], [1.465, 8.336, 16.282], [0.714, 10.269, 24.125], [0.893, 3.765, 16.986], [7.88, 8.18, 15.414], [2.519, 9.913, 13.602], [4.269, 0.518, 14.04], [9.607, 6.905, 15.248], [6.896, 0.935, 19.708], [10.145, 5.553, 17.928], [2.066, 0.278, 15.793], [4.28, 5.7, 17.114], [0.614, 0.354, 13.109], [3.974, 1.347, 15.988], [5.091, 3.27, 14.877], [3.139, 6.906, 15.788], [5.943, 10.162, 12.915], [0.159, 6.951, 16.685], [7.155, 8.734, 17.601], [4.15, 9.172, 12.065], [6.708, 4.038, 16.294], [6.757, 10.224, 15.078], [8.844, 3.905, 15.773], [1.585, 5.734, 16.109], [8.05, 8.582, 13.293]]}, "structure_after_r2SCAN": {"cell_angstrom": [10.5, 10.5, 30.0], "elements": "O O Si Si Si O O O Si O O Si O O Si O Si O Si Si O O O O O Si O Si O O O O Si O Si Si O O Si O O O O Si O O O O O O Si O O Si O O O O O O Si O Si O Si Si O O O Si Si O O O O O O O Hf O O Hf O Hf O Hf Hf O Hf O Hf Hf O O Hf O O O Hf O O O O O O Hf O O Hf O O Hf O O Hf O Hf O Hf O Hf Hf Hf O Hf O Hf O O O Hf O O O O O O O O O Hf O O Hf Y Y Y O O O O O O O Y O Nb Y Nb O O Y O O O O", "tags": "1110001110011001101110100001111000000010001001111010111100111110101110002211112111212211122112112221222112211121111121111221221112121211221111121111111111111111111111", "positions_angstrom": [[9.77, 10.607, 15.759], [1.406, 0.229, 10.6], [1.051, 6.555, 11.25], [5.177, 0.056, 7.063], [10.236, 8.836, 7.449], [8.065, 0.122, 8.762], [3.262, 3.644, 15.544], [3.08, 9.09, 9.522], [0.505, 0.906, 11.733], [1.141, 4.42, 7.842], [4.697, 5.555, 5.882], [9.853, 3.222, 14.988], [0.841, 2.53, 11.868], [2.021, 5.082, 5.478], [1.091, 3.98, 6.276], [2.438, 7.398, 11.479], [8.412, 1.003, 15.443], [6.965, 6.523, 7.026], [9.054, 10.026, 9.891], [4.855, 4.177, 9.578], [1.069, 6.231, 9.659], [5.476, 10.496, 8.626], [7.634, 6.614, 9.363], [4.266, 1.364, 6.664], [8.49, 2.088, 7.033], [3.159, 6.142, 6.008], [2.283, 10.496, 5.692], [5.335, 1.041, 9.935], [1.097, 5.176, 12.106], [3.765, 0.977, 10.343], [5.679, 5.032, 10.708], [9.384, 10.019, 6.653], [2.674, 8.983, 6.206], [4.204, 9.258, 6.784], [2.622, 1.268, 6.676], [8.585, 3.684, 6.689], [8.774, 4.814, 7.87], [2.877, 6.382, 7.595], [2.614, 0.17, 9.591], [6.706, 0.15, 6.457], [2.934, 7.616, 5.324], [1.292, 8.655, 7.038], [0.73, 3.658, 14.236], [8.154, 0.487, 7.184], [1.854, 2.555, 6.098], [8.241, 8.877, 10.664], [3.248, 4.604, 9.508], [7.929, 1.856, 16.768], [3.078, 3.695, 12.995], [9.471, 7.399, 7.256], [4.024, 4.251, 14.225], [7.084, 4.106, 6.099], [7.354, 6.713, 11.796], [1.463, 3.738, 12.736], [9.544, 0.604, 11.028], [6.292, 0.594, 11.128], [10.009, 3.853, 5.843], [5.543, 4.683, 8.246], [5.106, 7.495, 10.378], [10.13, 7.266, 11.662], [8.582, 7.801, 11.814], [4.128, 5.864, 14.161], [3.708, 8.274, 10.81], [2.164, 1.002, 8.236], [6.416, 6.468, 10.476], [2.068, 5.464, 8.659], [10.514, 2.544, 16.472], [5.38, 2.651, 9.632], [8.96, 2.054, 14.303], [8.352, 6.4, 7.888], [6.032, 5.204, 6.772], [10.206, 9.215, 9.029], [10.176, 3.904, 22.759], [2.67, 10.764, 22.14], [2.538, 2.27, 20.642], [7.551, 6.954, 16.017], [2.72, 7.835, 18.437], [4.854, 8.637, 16.96], [4.113, 9.164, 22.588], [10.87, 8.969, 17.402], [8.556, 7.388, 19.138], [9.364, 9.32, 18.917], [10.755, 9.248, 24.403], [6.748, 4.32, 21.588], [2.701, 2.169, 24.065], [3.882, 2.128, 22.402], [5.903, 2.158, 18.799], [5.848, 6.31, 21.601], [6.602, 7.865, 17.48], [4.93, 3.946, 22.554], [9.488, 1.985, 22.554], [1.23, 0.674, 20.393], [11.119, 9.057, 20.131], [7.612, 5.32, 23.299], [6.798, 11.036, 21.438], [2.909, 4.165, 18.453], [10.567, 7.598, 22.518], [8.014, 8.311, 24.33], [6.738, 7.184, 23.378], [5.732, 4.023, 19.854], [10.681, 10.739, 22.263], [2.306, 4.12, 22.265], [2.782, 9.216, 24.218], [7.51, 2.525, 22.011], [4.846, 0.82, 17.785], [1.427, 7.49, 23.978], [2.524, 7.38, 22.28], [5.191, 1.533, 20.573], [6.866, 7.805, 20.462], [10.273, 0.704, 18.601], [2.693, 5.595, 24.288], [0.981, 10.907, 16.846], [10.784, 3.793, 18.846], [5.503, 3.589, 17.383], [9.18, 2.468, 18.34], [5.957, 9.198, 19.331], [9.521, 5.808, 22.52], [8.529, 5.02, 20.811], [1.855, 4.139, 20.184], [4.928, 8.391, 14.287], [1.989, 7.558, 20.241], [3.824, 5.74, 22.579], [1.313, 3.952, 23.959], [3.325, 5.702, 20.424], [9.183, 9.107, 22.925], [10.697, 1.987, 24.247], [4.018, 9.557, 18.599], [11.091, 5.89, 20.482], [10.264, 2.088, 20.701], [8.18, 10.901, 22.923], [4.708, 5.143, 18.515], [10.717, 5.778, 24.3], [8.269, 9.634, 20.637], [6.198, 8.956, 22.141], [8.251, 7.44, 21.959], [2.275, 10.728, 18.6], [4.743, 7.331, 23.64], [5.109, 0.588, 22.826], [8.27, 4.281, 18.096], [3.624, 8.907, 20.603], [9.493, 5.535, 19.032], [6.073, 6.606, 19.001], [2.584, 8.602, 15.584], [1.489, 10.837, 23.853], [1.568, 4.232, 16.735], [8.749, 8.621, 15.194], [2.87, 10.009, 13.724], [4.615, 0.688, 13.963], [10.597, 7.447, 15.01], [7.674, 1.577, 19.46], [10.793, 6.104, 17.569], [2.457, 0.895, 15.742], [5.206, 6.106, 16.686], [0.902, 0.19, 13.108], [4.52, 1.794, 15.739], [5.519, 3.652, 14.479], [4.111, 7.322, 15.465], [6.114, 9.976, 12.904], [1.162, 7.472, 16.449], [8.04, 9.28, 17.408], [4.086, 9.279, 12.002], [6.943, 4.736, 15.886], [7.324, 10.5, 14.861], [9.009, 4.507, 15.356], [2.512, 6.134, 16.149], [8.233, 8.613, 13.158]]}, "run_times": ["melt and quench of 2 cells with the learned potential PET-MAD, 64 runs (166 atoms): 2,129 to 5,341 s each on 4 vCPUs (AMD EPYC, Intel Xeon).", "r²SCAN relaxation, 128 runs (166 atoms): 112 to 781 s each on 16 vCPUs (AMD EPYC, Intel Xeon).", "HSE06 single point, 4 runs (166 atoms): 390 to 720 s each on 16 vCPUs (AMD EPYC, Intel Xeon)."]}